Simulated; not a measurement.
{"formula": "GdY2Rh2PdTl3", "space_group": "Amm2", "property": "orbital make-up of the electronic states", "method": {"name": "r²SCAN, with Löwdin's projections of the states", "program": "our DFT code", "known_error": "In our tests on 61 crystals, our DFT code and VASP agreed within 0.05 eV on a centre and 1 point on a share nine times in ten, but another choice of orbitals often changes a share by 10 to 60% of itself, and typically moves a centre by 0.1 eV, or by 0.3 for an early metal's d and 0.7 for a metal's p."}, "notes": ["Our DFT code projects the states on free atoms' orbitals, made orthogonal by Löwdin's method, and our own script averages over energy, so counts and shares are approximate.", "A shell's centre is the mean energy of the middle 80% of its filled states, over all its element's atoms, and its marks are the means around their 10% and 90% points. Its count includes its share of the bonds, so a formally empty shell has one too.", "r²SCAN puts Gd's filled 4f states about 3 eV too high, and its empty ones too low.", "Energies are from the Fermi level, and states are counted down to −12 eV, or −17 for Gd 5d, Y 4d, Tl 6s and Tl 6p. A shell may have gaps between its marks, so its centre is a mean and needn't be a level. Weight in a distant band can pull a mark far out, and the centre too.", "Densities of states are of both spins, and are converged to about 5%, except beside narrow peaks and in dips. Those at the Fermi level are averaged over about 0.1 eV, so beside a steep edge they take in its tail.", "The rest of the states lies in shells that aren't named, such as most elements' outer s, or in no orbital, as between the atoms. Most metals' empty p shells aren't projected on, so their neighbours' counts and shares take in part of that weight.", "The d shells of Gd and Y are wide enough to take in part of the neighbours' states, so their weight in the filled states and at the Fermi level can be too high.", "These states are calculated without spin–orbit coupling, which would split Gd 4f and Tl 6p.", "The remaining notes are on the crystal's structure and ground state.", "r²SCAN can choose the wrong magnetic order in a metal."], "caution": "The crystal's structure or ground state is in some doubt; see the notes after the results.", "values": {"filled_shells": {"Gd 5d": {"electrons_per_atom": 2.0, "centre_eV": -2.4, "lower_mark_eV": -6.3, "upper_mark_eV": -0.4}, "Gd 4f": {"electrons_per_atom": 7.1, "centre_eV": -5.28, "lower_mark_eV": -5.3, "upper_mark_eV": -5.2}, "Y 4d": {"electrons_per_atom": 1.9, "centre_eV": -2.3, "lower_mark_eV": -6.4, "upper_mark_eV": -0.4}, "Rh 4d": {"electrons_per_atom": 8.5, "centre_eV": -2.11, "lower_mark_eV": -3.0, "upper_mark_eV": -1.1}, "Pd 4d": {"electrons_per_atom": 9.2, "centre_eV": -3.16, "lower_mark_eV": -4.2, "upper_mark_eV": -2.1}, "Tl 6s": {"electrons_per_atom": 1.3, "centre_eV": -7.15, "lower_mark_eV": -8.5, "upper_mark_eV": -3.1}, "Tl 6p": {"electrons_per_atom": 2.1, "centre_eV": -2.42, "lower_mark_eV": -5.3, "upper_mark_eV": -0.3}}, "states_at_the_fermi_level_per_eV_per_atom": 0.59, "mean_states_per_eV_per_atom_in_ranges_from_the_fermi_level": {"−1.5 to 0 eV": 0.6, "−0.3 to 0 eV": 0.61, "0 to 0.3 eV": 0.69, "0 to 1.5 eV": 0.45}, "shares_at_the_fermi_level_percent": {"Tl 6p": 35, "Y 4d": 24, "Rh 4d": 15, "Gd 5d": 12, "Pd 4d": 4, "Tl 6s": 2, "Gd 4f": 1, "the rest": 8}, "states_at_the_fermi_level_per_eV_per_atom_of_its_element": {"Gd 5d": 0.65, "Gd 4f": 0.044, "Y 4d": 0.63, "Rh 4d": 0.41, "Pd 4d": 0.2, "Tl 6s": 0.029, "Tl 6p": 0.62}}, "structure": {"cell": {"a": 3.827, "b": 13.279, "c": 7.736}, "sites": [["Gd", "2a", 0, 0, 0], ["Y", "4d", 0, 0.203, 0.3878], ["Rh", "4e", 0.5, 0.1637, 0.0899], ["Pd", "2a", 0, 0, 0.5949], ["Tl", "2b", 0.5, 0, 0.3299], ["Tl", "4e", 0.5, 0.1352, 0.7222]], "relaxed_in": "r²SCAN", "starting_structure": "a calculated one from the Open Quantum Materials Database"}, "ground_state": {"method": "r²SCAN", "program": "our DFT code", "energy_above_hull_meV_per_atom": 0, "magnetic_order": "ferromagnetic", "kind_of_order_is_decided_in_this_method": false}, "notes_on_the_results": {"notes": ["Within 1.5 eV of the Fermi level the density of states, per eV and atom and averaged over about 0.1 eV, is highest (0.83) at the lower end of that range. Within 1.5 eV of the Fermi level it is lowest (0.28) at +1.20 eV.", "The remaining notes are on the crystal's structure and ground state.", "The magnetic order is undecided, since the lowest states are too close to rank with confidence."]}, "run_times": {"this_property": ["Our DFT code, r²SCAN single point with density of states (9 atoms, 324 k-points, 1,700-point k-mesh for the density of states, spin-polarised): 12 min on 16 vCPUs (Intel Xeon)."]}}